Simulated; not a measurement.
{"formula": "KBi2Cl7", "space_group": "P-1", "property": "Bader charges", "method": {"name": "r²SCAN+rVV10, with Bader's analysis of the density", "program": "our DFT code", "known_error": "In our tests on over 100 crystals, our DFT code's and VASP's mean charges of an element differed by 0.01 e in the median, and by about 0.3 e at most, in perchlorates, where our DFT code's match a calculation with all the electrons."}, "notes": ["A Bader charge is not an oxidation state: in a salt it's usually smaller, and in an alloy it also counts how the atoms share the space.", "Our own script averages the atoms' charges, and gives any maximum of the density on a bond between two like atoms of a non-metal or metalloid to those atoms.", "The values leave out spin–orbit coupling.", "The remaining notes are on the crystal's structure and ground state.", "Without spin–orbit coupling, the gap in r²SCAN+rVV10 of a compound of Pb, Bi or Po can be far wider than the real one, as it is in PbTe and Bi₂Te₃.", "With spin–orbit coupling a gap in r²SCAN+rVV10 is usually too narrow, so it needn't be nearer the real one than the gap without."], "caution": "The crystal's structure or ground state is in some doubt; see the notes after the results.", "structure": {"cell": {"a": 6.851, "b": 8.684, "c": 10.635, "alpha": 75.3, "beta": 72.26, "gamma": 72.84}, "sites": [["K", "2i", 0.0665, 0.1724, 0.1324], ["Bi", "2i", 0.3164, 0.6305, 0.164], ["Bi", "2i", 0.4211, 0.2529, 0.532], ["Cl", "2i", 0.091, 0.2501, 0.8021], ["Cl", "2i", 0.1721, 0.3471, 0.3639], ["Cl", "2i", 0.2561, 0.485, 0.9886], ["Cl", "2i", 0.2744, 0.8538, 0.3241], ["Cl", "2i", 0.3015, 0.9474, 0.6236], ["Cl", "2i", 0.3469, 0.8739, 0.9711], ["Cl", "2i", 0.3539, 0.5475, 0.6484]], "relaxed_in": "r²SCAN+rVV10", "starting_structure": "a guess, made by putting other elements into another crystal's structure, and relaxing or resizing it with learned potentials"}, "values": {"mean_charges_e": {"K": 0.89, "Bi": 1.76, "Cl": -0.63}, "mean_basin_volumes_Å3": {"K": 22.1, "Bi": 20.5, "Cl": 31.3}}, "ground_state": {"method": "r²SCAN+rVV10", "program": "our DFT code", "energy_above_hull_meV_per_atom": 1, "magnetic_order": "none"}, "notes_on_the_results": {"notes": ["The remaining notes are on the crystal's structure and ground state.", "Learned potentials relaxed some other structures of this formula and put them higher, and DFT didn't calculate them, so one may still be lower."]}, "run_times": {"this_property": ["Our DFT code, r²SCAN+rVV10 single point with Bader charges (20 atoms, 72 k-points): 24 s on 16 vCPUs (Intel Xeon)."]}}